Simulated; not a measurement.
{"formula": "Rb3Ce2ScTe6", "space_group": "C2/m", "property": "magnetic ordering temperature, exchange couplings and magnons", "method": {"name": "r²SCAN+rVV10 fit to collinear orders' energies, with a classical Monte Carlo", "program": "The DFT code and UppASD 6.0.2", "known_error": "Our tests had too few crystals with such spins to give its error."}, "notes": ["The couplings are from the energies of collinear orders, with the relaxed crystal held. 16 runs were made, in cells of up to 24 atoms. The k-meshes have 12 to 27 points.", "The Curie–Weiss temperature is much rougher than an ordering temperature, and can have the wrong sign where couplings compete.", "With the same couplings, quantum spins S would have mean-field and Curie–Weiss temperatures (S + 1)/S times as large as these classical ones.", "The remaining notes are on the crystal's structure and ground state.", "r²SCAN leaves the 4f electron of trivalent Ce at the Fermi level, which can make an insulator a metal. A partly filled 4f shell has several states in r²SCAN, and a calculation can end in one that is up to 0.1 eV per atom above the lowest.", "r²SCAN+rVV10 can choose the wrong magnetic order, or give one to a crystal that really has none."], "caution": "Some of these results are doubtful; see the notes after them.", "values": {"neel_temperature_K": null}, "structure": {"cell": {"a": 7.887, "b": 13.661, "c": 8.81, "beta": 107.42}, "sites": [["Rb", "2a", 0, 0, 0], ["Rb", "4g", 0, 0.3272, 0], ["Ce", "4h", 0, 0.1659, 0.5], ["Sc", "2d", 0, 0.5, 0.5], ["Te", "4i", 0.2548, 0, 0.7038], ["Te", "8j", 0.2237, 0.3431, 0.7011]], "relaxed_in": "r²SCAN+rVV10", "starting_structure": "a calculated one from the Alexandria database"}, "ground_state": {"method": "r²SCAN+rVV10", "program": "dft", "energy_above_hull_meV_per_atom": 15, "magnetic_order": "antiferromagnetic"}, "notes_on_the_results": {"notes": ["Those differ slightly, which adds to the error of any difference between the runs, and can by itself fail a check.", "Because of the f moments of Ce, none of the figures below is given as a value.", "They are fitted to E = −Σ J e·e over pairs of unit vectors, so a positive J favours parallel spins. There are 7 couplings, out to 9.1 Å, which take in those of longer bonds. Of the couplings, 2 are too small to tell from none, and taken as none. The fit misses the energies by 0.01 meV per spin, where those energies span 1.1 meV per spin. The spins are Ce 1.0 μB, by the orders' net moments. Spin–orbit coupling is left out, and the functional describes the f moments of Ce badly, so what follows may be far from the truth.", "The chief couplings in meV, each with the first atom's number of such neighbours and how their spins lie: Ce–Ce −0.28 (1 at 4.53 Å, opposed), −0.29 (2 at 4.56 Å, opposed), +0.02 (2 at 7.89 Å, parallel), +0.01 (4 at 7.89 Å, parallel), −0.10 (2 at 9.10 Å, opposed).", "All of one atom's couplings add up to: Ce +1.14 meV. In such a sum each counts as positive where it favours this order. In the model, parallel spins lie 1.1 meV per spin above this order, with the structure held.", "In the model this order is stable against every small turn, so no spiral, canting or other order lies lower.", "In a classical Monte Carlo (UppASD) it orders at 2.1 K, against 4.4 K in mean field. In one direction its order has next to no stiffness, since its layers or chains are hardly coupled or since couplings cancel, and a lone layer or chain of such spins never quite orders. So the Monte Carlo's figure is only an estimate: the temperature at which the order spreads across the finite sample that was simulated, or across one of its layers. Whether and where the real crystal orders would depend on its anisotropy and on quantum fluctuations, which are left out. The Curie–Weiss temperature is −3.8 K for these classical spins.", "Magnons, by UppASD's linear spin-wave theory without anisotropy: their band is 2.4 meV wide, and long waves travel at 1.5 km/s in the fastest direction. The long waves' speed in the slowest direction couldn't be settled.", "The remaining notes are on the crystal's structure and ground state.", "Beside the open 4f shell of trivalent Ce, the gap in r²SCAN+rVV10 usually opens at the 4f levels, and one of this size was typically a third of HSE06's in our tests."]}, "run_times": {"this_property": ["r²SCAN+rVV10 single point, 2 runs (12 atoms, 3×3×3 k-mesh, spin-polarised): 2.8 to 3.0 min each on 4 vCPUs (Intel Xeon).", "r²SCAN+rVV10 single point, 9 runs (24 atoms, 12 k-points, spin-polarised): 49 s to 2.0 min each on 16 vCPUs, summing to 12 min.", "r²SCAN+rVV10 single point, 5 runs (24 atoms, spin-polarised): from 17 s (12 k-points) to 56 s (18 k-points) on 16 vCPUs (Intel Xeon), summing to 3.6 min.", "UppASD, classical Heisenberg Monte Carlo temperature scan with the model's ground state and spin waves (2 spins and 11 couplings per cell, supercells of some thousands of spins): 35 s on 16 vCPUs (Intel Xeon).", "Together these used 4.6 vCPU-hours."]}}